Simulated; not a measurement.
{"formula": "USe2I2", "space_group": "P-1", "property": "refractive index and optical absorption", "method": {"name": "r²SCAN+rVV10 by independent particles, moved to HSE06's gap, without excitons, local fields, phonons or spin–orbit coupling", "program": "dft", "known_error": "We have no test on magnets, and in our tests on 54 other crystals with direct gaps over 1.2 eV, it missed the refractive index measured below the gap by 3% on average."}, "notes": ["Spin–orbit coupling, which is left out, splits a partly filled f shell, and may change the gap and this spectrum markedly.", "The onsets share the error of HSE06's gap. We have no test on such magnets, and in our tests on four magnetic dioxides of actinides HSE06 missed the measured gap by 0.3 eV on average.", "The remaining notes are on the crystal's structure and ground state.", "A partly filled 5f shell has several states in r²SCAN, and a calculation can end in one that is up to 0.1 eV per atom above the lowest, with another gap and another ranking of the magnetic orders.", "The ground state's moments on uranium are the spins alone, without the orbital moments that spin–orbit coupling brings. The real moments on uranium, and their order, may be quite different, or they may vanish.", "r²SCAN puts the filled 5f levels of uranium too high and the empty ones too low, so the real gap may be much wider than r²SCAN's, as it was by 1.5 to 2 eV in our tests of three dioxides.", "With spin–orbit coupling a gap in r²SCAN+rVV10 is usually too narrow, so it needn't be nearer the real one than the gap without.", "r²SCAN+rVV10 can choose the wrong magnetic order, or give one to a crystal that really has none."], "caution": "The crystal's structure or ground state is in some doubt; see the notes after the results.", "values": {"refractive_index_at_long_wavelengths": 2.34, "electronic_permittivity": 5.46, "refractive_index_at_589_nm": 2.53, "refractive_index_at_589_nm_by_polarisation": {"at 14° from c": 2.39, "at 24° from b": 2.57, "at 59° from a": 2.64}, "birefringence_at_long_wavelengths": 0.182, "birefringence_at_589_nm": 0.253, "abbe_number": null, "onset_of_direct_absorption_at_1_per_μm_eV": 2.25, "onset_above_band_gap_eV": 0.09, "onset_of_direct_absorption_at_10_per_μm_eV": 3.1, "direct_absorption_at_589_nm_per_μm": 0, "efficiency_of_an_ideal_solar_cell_0.5_μm_thick_by_direct_absorption_percent": 14.9}, "structure": {"cell": {"a": 7.674, "b": 7.694, "c": 7.955, "alpha": 87.2, "beta": 64.36, "gamma": 59.27}, "sites": [["U", "2i", 0.1451, 0.1392, 0.4973], ["Se", "2i", 0.1614, 0.9388, 0.1845], ["Se", "2i", 0.1972, 0.7623, 0.6217], ["I", "2i", 0.2811, 0.4135, 0.242], ["I", "2i", 0.323, 0.1982, 0.759]], "relaxed_in": "r²SCAN+rVV10", "starting_structure": "a calculated one from the Alexandria database"}, "ground_state": {"method": "r²SCAN+rVV10", "program": "dft", "energy_above_hull_meV_per_atom": 0, "magnetic_order": "antiferromagnetic"}, "notes_on_the_results": {"notes": ["Every transition is moved up by 1.31 eV, which makes the least direct gap 2.23 eV, as in HSE06. The band gap in HSE06 is 2.16 eV, and without phonons nothing is absorbed between the two.", "The transition across r²SCAN+rVV10's least direct gap is forbidden or nearly so: its Kane energy 2|p|²/m is under 0.01 eV. No transition at that point up to 3.0 eV higher has a mean Kane energy of 1 eV.", "Some polarisation reaches 1 per μm at 2.23 eV, and at 2.69 eV all of them do, a spread of 0.46 eV. The first polarisation lies at 61° from b and the last at 22° from c, 88° apart. In between, the strongest absorption falls back to 1.3 per μm, at 2.51 eV.", "Up to 9 eV, the mean ε₂, smoothed by 0.1 eV, has peaks of 3.6 at 3.9 eV, 7.2 at 7.3 eV and 6.7 at 8.3 eV.", "The mean index rises by 0.1844 from 656 to 486 nm, for an Abbe number of 8.3, which doesn't count, since the crystal absorbs at or near those wavelengths.", "Sunlight (AM1.5G) offers 11.4 mA/cm² above the band gap of 2.16 eV, of which a film 500 nm thick on a mirror, with no reflection at its front, absorbs 8.7 by direct transitions. With only the radiative loss of a perfect absorber with that gap, a film's efficiency would be 14.9%. That is as uncertain as the absorption near the edge.", "The shift exceeds the gap that it corrects, so the strength of the absorption near the edge is uncertain. Where that absorption is strong, the index is uncertain too, even at long wavelengths. In a magnet one shift for all transitions is crude, and those within an ion's own shell, which colour many such crystals, are missing. Local fields would lower the index and the absorption most for light polarised perpendicular to its layers. In our tests on four layered semiconductors, that index less the one within the layers was 0.2 to 0.6 too high, so a large birefringence may be half the real one, and a small one many times too small or of the wrong sign. With uranium, spin–orbit coupling could lower the edge by anything from almost nothing to about 1.2 eV, and no value from this spectrum is corrected for that. If p, d or f levels of uranium and I form a band edge, spin–orbit coupling mixes them, which can brighten a weak or forbidden transition, though not one that parity forbids, and can shrink the spread between polarisations. r²SCAN+rVV10 misplaces the f levels of uranium, so the transitions from or to them are unreliable.", "The remaining notes are on the crystal's structure and ground state.", "The ground state's band edges weren't searched for again with spin–orbit coupling, so its gap with that may be too wide."]}, "run_times": {"this_property": ["HSE06 single point with band energies, 2 runs (20 atoms, 12 k-points, bands at 7 k-points, spin-polarised): 21 to 23 min each on 32 vCPUs (Intel Xeon).", "PBEsol+U single point, 2 runs (20 atoms, 4 k-points, spin-polarised): 40 s to 1.7 min each on 4 vCPUs (Intel Xeon).", "PBEsol+U search for the lowest filling of the orbitals (20 atoms, 4 k-points, spin-polarised, light settings): 4.4 min on 4 vCPUs (Intel Xeon).", "r²SCAN+rVV10 single point with independent-particle optics, 2 runs (20 atoms, 72 k-points, spin-polarised): 6.9 min (1 k-point for the optics, 82 empty bands) and 1.7 h (169 empty bands, k·p interpolation between the k-points) on 16 vCPUs (Intel Xeon).", "Together these used 53 vCPU-hours."]}}